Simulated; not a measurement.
{"formula": "ZnInSnS4", "space_group": "Imma", "property": "plasma frequency and Fermi velocity", "method": {"name": "r²SCAN", "program": "The DFT code and BoltzTraP2 26.3.1", "known_error": "In our tests on 28 metals, its plasma frequencies missed the measured ones by 13% in the median and were mostly too high, most of all in the magnets Fe and FeSn, at 1.7 and 2.6 times the measured."}, "notes": ["BoltzTraP2 interpolated the bands from 125 irreducible k-points. The sums over the Fermi surface are at 300 K, without spin–orbit coupling. The plasma frequency is Drude's, unscreened. All electrons are taken to have one mean free path λ, which isn't calculated. Correlations that make electrons heavier are left out."], "structure": {"cell": {"a": 7.47, "b": 7.651, "c": 10.81}, "sites": [["Zn", "4e", 0, 0.25, 0.6283], ["In", "4a", 0, 0, 0], ["Sn", "4c", 0.25, 0.25, 0.25], ["S", "8h", 0, 0.0011, 0.7558], ["S", "8i", 0.2422, 0.25, 0.0013]], "relaxed_in": "r²SCAN", "starting_structure": "a calculated one from the Alexandria database"}, "values": {"plasma_frequency_eV": 2.54, "rms_fermi_velocity_1e5_m_per_s": 4.42, "resistivity_times_mean_free_path_1e-16_ohm_m2": 34.6, "lowest_plasma_frequency_eV": 2.22, "highest_plasma_frequency_eV": 2.96, "resistivity_times_mean_free_path_along_best_axis_1e-16_ohm_m2": 26.6, "resistivity_times_mean_free_path_along_worst_axis_1e-16_ohm_m2": 44.2}, "ground_state": {"method": "r²SCAN", "program": "dft", "energy_above_hull_meV_per_atom": 87, "magnetic_order": "none"}, "notes_on_the_results": {"notes": ["The plasma frequency is 2.96 eV along b, 2.39 along c and 2.22 along a, with a root mean square of 2.54. On their own k-mesh, these sums have 0.28 states per eV and atom at the Fermi level.", "The resistivity times λ is 26.6 × 10⁻¹⁶ Ω m² along b, 37.7 along c and 44.2 along a, with a harmonic mean of 34.6."]}, "run_times": {"this_property": ["r²SCAN single point with band energies, 3 runs (14 atoms, 144 k-points): from 11 s (bands at 54 k-points) to 31 s (bands at 320 k-points) on 16 vCPUs (AMD EPYC), summing to 57 s.", "BoltzTraP2, band interpolation and Boltzmann transport, 2 runs (14 atoms, 4 bands): 3 s (54 irreducible k-points) and 3 s (125 irreducible k-points) on 4 vCPUs (AMD EPYC).", "Together these used 16 vCPU-minutes."]}}